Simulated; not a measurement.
{"formula": "BaCo2Ge2", "space_group": "I4/mmm", "property": "phonon spectrum", "method": {"name": "harmonic phonons by finite displacements in r²SCAN", "program": "The DFT code for the forces and phonopy 4.13 for the interpolation, with our own scripts for the force constants and sums", "known_error": "In our tests on crystals that r²SCAN makes magnetic metals, the highest optical frequency at Γ, without any longitudinal shift, was typically 4% from the measured one and at worst 19% (12 crystals), but it gave a stable ferromagnet (hcp Co) a large imaginary mode in two programs."}, "notes": ["The force constants are from frozen waves at 8 distinct wavevectors, on a superlattice that is at least 11 Å across.", "Its magnetic state has less symmetry than its space group, as has any distortion that comes with it, which can split modes, and where it makes two kinds of one named point, the softer is listed.", "The electrons are smeared by 0.15 eV, which weakens any anomaly that comes from the Fermi surface.", "The sums over the modes are given whether or not the crystal survives to each temperature, and leave out anharmonicity, thermal expansion, the electrons' part and the spins' part.", "The k-points can move a metal's low modes far: in our tests a denser mesh raised one by half in one metal, and made a large imaginary one real in another.", "The spectrum is that of this magnetic state, and weak moments that the real metal lacks could hide an instability.", "An instability that the Fermi surface causes between the calculated wavevectors could be missed, as could a weak one to a uniform strain.", "The Debye temperature is that of a Debye spectrum with the same mean frequency, and can lie far from the usual one, which rests on the sound waves.", "The dispersion's lines are in the reciprocal axes of the conventional cell, and run from Γ up to the wave that doubles the primitive cell. A point with * is interpolated, which is least sure for the lowest branches, and can make a real mode imaginary. The moments make some equivalent directions unlike. Each line is only one of those, and its indices don't say which.", "Wavevectors q are in the reciprocal axes of the conventional cell.", "The remaining notes are on the crystal's structure and ground state.", "r²SCAN puts the magnetic metals Cr, Fe and Co too low in energy beside many of their compounds, so one that has been made can seem unstable, most of all where that element is among its competing phases.", "r²SCAN can give a metal moments that are too large, or that the real one lacks, and can choose the wrong order."], "caution": "The crystal's structure or ground state is in some doubt; see the notes after the results.", "structure": {"cell": {"a": 4.107, "c": 11.963}, "sites": [["Ba", "2a", 0, 0, 0], ["Co", "4d", 0, 0.5, 0.25], ["Ge", "4e", 0, 0, 0.3439]], "relaxed_in": "r²SCAN", "starting_structure": "a calculated one from the Materials Project"}, "values": {"has_imaginary_modes": false, "highest_frequency_cm-1": 277, "optical_frequencies_at_gamma_cm-1": [98, 101, 107, 108, 118, 182, 192, 229, 263, 270, 273, 277], "frequencies_at_zone_boundary_cm-1": {"q = (0, 0, 1)": [63, 65, 69, 72, 72, 96, 110, 122, 173, 190, 242, 265, 270, 272, 276], "q = (1/2, 0, 1/2)": [67, 75, 83, 84, 87, 92, 115, 158, 162, 220, 222, 244, 248, 270, 271], "q = (1/2, 1/2, 0)": [85, 93, 94, 99, 109, 122, 123, 200, 202, 209, 212, 251, 252, 257, 264]}, "dispersion_cm-1": {"(ζ, 0, 0)": {"ζ = 0": [0, 0, 0, 98, 101, 107, 108, 118, 182, 192, 229, 263, 270, 273, 277], "ζ = 1/4*": [44, 51, 79, 93, 96, 97, 99, 132, 178, 190, 232, 257, 260, 270, 274], "ζ = 1/2*": [66, 75, 81, 84, 85, 97, 113, 160, 161, 221, 221, 243, 249, 271, 271], "ζ = 3/4*": [45, 71, 71, 72, 100, 105, 110, 132, 171, 190, 242, 258, 259, 270, 273], "ζ = 1": [63, 65, 69, 72, 72, 96, 110, 122, 173, 190, 242, 265, 270, 272, 276]}, "(ζ, ζ, 0)": {"ζ = 0": [0, 0, 0, 98, 101, 107, 108, 118, 182, 192, 229, 263, 270, 273, 277], "ζ = 1/8*": [34, 41, 56, 91, 100, 102, 105, 121, 180, 189, 231, 261, 266, 269, 276], "ζ = 1/4*": [66, 72, 77, 91, 99, 112, 114, 124, 181, 188, 238, 252, 257, 267, 270], "ζ = 3/8*": [78, 84, 89, 96, 110, 120, 125, 158, 193, 200, 235, 246, 257, 259, 265], "ζ = 1/2": [85, 93, 94, 99, 109, 122, 123, 200, 202, 209, 212, 251, 252, 257, 264]}, "(0, 0, ζ)": {"ζ = 0": [0, 0, 0, 98, 101, 107, 108, 118, 182, 192, 229, 263, 270, 273, 277], "ζ = 1/4*": [18, 19, 24, 96, 98, 106, 109, 119, 180, 192, 231, 264, 270, 273, 277], "ζ = 1/2*": [35, 37, 46, 89, 91, 104, 109, 121, 177, 191, 236, 264, 270, 273, 277], "ζ = 3/4*": [51, 53, 64, 79, 81, 99, 110, 122, 174, 191, 240, 265, 270, 272, 277], "ζ = 1": [63, 65, 69, 72, 72, 96, 110, 122, 173, 190, 242, 265, 270, 272, 276]}}, "density_of_states": {"bin_width_cm-1": 20, "percent_of_modes": [0, 1, 3, 10, 16, 14, 4, 2, 6, 6, 3, 5, 12, 15]}, "mean_frequency_cm-1": 161, "mean_frequency_by_element_cm-1": {"Ba": 87, "Co": 190, "Ge": 170}, "debye_temperature_of_the_mean_frequency_K": 310, "widest_gap_cm-1": 0, "zero_point_energy_meV_per_atom": 30.0, "vibrational_free_energy_meV_per_atom": {"50 K": 29, "100 K": 25, "200 K": 5, "298 K": -27, "600 K": -166, "1000 K": -410}, "vibrational_entropy_J_per_K_mol_atoms": {"50 K": 4.2, "100 K": 12.6, "200 K": 26.0, "298 K": 35.1, "600 K": 52.0, "1000 K": 64.6}, "isochoric_heat_capacity_J_per_K_mol_atoms": {"50 K": 8.2, "100 K": 16.2, "200 K": 21.9, "298 K": 23.5, "600 K": 24.6, "1000 K": 24.8}, "isochoric_specific_heat_at_298_K_J_per_g_K": 0.293, "mean_on_site_force_constant_N_per_m": {"Ba": 65, "Co": 144, "Ge": 147}, "rms_displacement_along_one_axis_at_298_K_Å": {"Ba": 0.095, "Co": 0.09, "Ge": 0.091}, "rms_displacement_along_one_axis_at_0_K_Å": {"Ba": 0.039, "Co": 0.044, "Ge": 0.042}, "rms_displacement_by_axis_at_298_K_Å": {"Ba": {"c": 0.096, "perpendicular to c": 0.095}, "Co": {"c": 0.097, "perpendicular to c": 0.086}, "Ge": {"c": 0.103, "perpendicular to c": 0.084}}}, "ground_state": {"method": "r²SCAN", "program": "dft", "energy_above_hull_meV_per_atom": 53, "magnetic_order": "antiferromagnetic"}, "notes_on_the_results": {"notes": ["The zone's boundary is listed only where a wave doubles the cell. The softest mode there has 51% of its kinetic energy on Ge and 49% on Co, and moves the atoms mostly perpendicular to c.", "The spectrum has no gap wider than 6 cm⁻¹.", "The forces are those of its calculated antiferromagnetic order at 0 K.", "The remaining notes are on the crystal's structure and ground state.", "In its magnetic order, a distortion strains the crystal by up to 0.6%, which is averaged out in the structure that is given."]}, "run_times": {"this_property": ["r²SCAN single point, 36 runs (spin-polarised): from 24 s (10 atoms, 576 k-points) to 5.0 min (20 atoms, 288 k-points) on 16 vCPUs (AMD EPYC), summing to 1.7 h.", "phonopy, phonon spectrum and thermal properties from given force constants (5 atoms): 1 s on 4 vCPUs (Intel Xeon).", "phonopy, phonon density of states from given force constants (5 atoms): 1 s on 4 vCPUs (Intel Xeon).", "phonopy, phonon dispersion from given force constants (5 atoms): 1 s on 4 vCPUs (Intel Xeon).", "Together these used 27 vCPU-hours."]}}